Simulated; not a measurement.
{"formula": "OsTe2", "space_group": "Pa-3", "property": "relaxed structure and ground state", "method": {"name": "LAK", "program": "VASP 6.6.1", "in_general": "The crystal is relaxed with density functional theory in VASP, a plane-wave PAW code, using LAK, a meta-GGA functional, with spin. DFT starts from a learned potential's guess (PET-MAD or PET-OMat) where that lies near the starting structure, and from the starting structure too where the guess goes far. A few collinear magnetic orders are tried wherever a moment survives, and the relaxation keeps the starting symmetry unless such an order lowers it. All this is at 0 K, for perfectly ordered crystals, without zero-point energy, spin–orbit coupling, a Hubbard U or long-range dispersion forces. VASP gives the energies, forces and stresses, and our own optimiser moves the atoms and the cell, with the stress corrected for the finite cutoff.", "caveats": ["Spin–orbit coupling, which is left out, may narrow or close this gap. In our tests on 257 tellurides, pooled over methods from PBE and r²SCAN to hybrids and G₀W₀, it took 0.2 eV off the gap in the median, and up to 0.6."]}, "values": {"volume_Å3_per_atom": 23.15, "density_g_per_cm3": 10.65, "formation_energy_eV_per_atom": -0.057, "band_gap_eV": 0.28, "least_direct_gap_eV": 0.39, "magnetic_order": "none"}, "structure": {"cell": {"a": 6.525}, "sites": [["Os", "4a", 0, 0, 0], ["Te", "8c", 0.3736, 0.3736, 0.3736]], "relaxed_in": "LAK", "starting_structure": "a measured one from the Crystallography Open Database", "before_relaxation": {"space_group": "Pa-3", "cell": {"a": 6.397}, "sites": [["Os", "4a", 0, 0, 0], ["Te", "8c", 0.3729, 0.3729, 0.3729]]}}, "measured": ["Measured at an unlisted temperature: a = 6.397 Å (Stingl et al., Zeitschrift für Kristallographie 202, 163, 1992; COD 8104490). The relaxed volume is 6.1% larger. In the measured cell, the relaxed fractional coordinates put every atom within 0.01 Å of its measured place."], "notes_on_the_results": {"notes": ["Relaxed OsTe₂: space group Pa-3, 12 atoms in the primitive cell, 23.15 Å³ per atom, 10.65 g/cm³", "Neighbours: Os has 6 Te at 2.70 Å [OsTe₆ octahedron, angles 85 to 95°]. Te has 3 Os at 2.70 Å and 1 Te at 2.86 Å.", "Formation energy: −0.057 eV per atom, from hcp Os (space group P6_3/mmc) and trigonal Te (space group P3_121).", "Magnetism: no moments survive from a start with parallel spins.", "Band gap (LAK): 0.28 eV, indirect, from a point near k = (0.35, 0, 0) to Γ. The least direct gap is 0.39 eV, at Γ. Spin–orbit coupling, which is left out, may narrow or close this gap. In our tests on 257 tellurides, pooled over methods from PBE and r²SCAN to hybrids and G₀W₀, it took 0.2 eV off the gap in the median, and up to 0.6. Here k is in the reciprocal axes of the conventional cell."]}, "run_times": {"this_calculation": ["VASP, LAK single point, 3 runs (12 atoms): from 82 s (3×3×3 k-mesh, spin-polarised, light settings) to 2.5 min (128 k-points) on 4 vCPUs (Intel Xeon), summing to 5.9 min.", "The learned potential PET-OMat, finite-difference Hessian to precondition DFT's relaxation (12 atoms): 6 s on 4 vCPUs (AMD EPYC).", "VASP, LAK relaxation (12 atoms, 54 k-points, 4 steps): 4.8 min on 4 vCPUs (Intel Xeon).", "VASP, LAK single point with band energies (12 atoms, 5×5×5 k-mesh, bands at 45 k-points): 2.7 min on 16 vCPUs (AMD EPYC).", "Together these used 87 vCPU-minutes."]}}